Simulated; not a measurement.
{"formula": "MgPtAsO6", "space_group": "P-31c", "property": "orbital make-up of the electronic states", "method": {"name": "r²SCAN, with Löwdin's projections of the states", "program": "our DFT code", "known_error": "In our tests on 61 crystals, our DFT code and VASP agreed within 0.05 eV on a centre and 1 point on a share nine times in ten, but another choice of orbitals often changes a share by 10 to 60% of itself, and typically moves a centre by 0.1 eV, or by 0.3 for an early metal's d and 0.7 for a metal's p."}, "notes": ["Our DFT code projects the states on free atoms' orbitals, made orthogonal by Löwdin's method, and our own script averages over energy, so counts and shares are approximate.", "A shell's centre is the mean energy of the middle 80% of its filled states, over all its element's atoms, and its marks are the means around their 10% and 90% points. Its count includes its share of the bonds, so a formally empty shell has one too.", "What a shell has below the lowest energy that is counted, as in the 2s bands of N, O and F, is left out, so its count can be short.", "Energies are from the Fermi level, and states are counted down to −12 eV, or −17 for As 4s. A shell may have gaps between its marks, so its centre is a mean and needn't be a level. Weight in a distant band can pull a mark far out, and the centre too.", "Densities of states are of both spins, and are converged to about 5%, except beside narrow peaks and in dips. Those at the Fermi level are averaged over about 0.1 eV, so beside a steep edge they take in its tail.", "The rest of the states lies in shells that aren't named, such as most elements' outer s, or in no orbital, as between the atoms. Most metals' empty p shells aren't projected on, so their neighbours' counts and shares take in part of that weight.", "These states are calculated without spin–orbit coupling, which would split Pt 5d.", "The remaining notes are on the crystal's structure and ground state.", "Without a U, r²SCAN can turn an insulating oxide or halide with moments into a metal.", "r²SCAN can give a metal moments that are too large, or that the real one lacks, and can choose the wrong order."], "caution": "The crystal's structure or ground state is in some doubt; see the notes after the results.", "structure": {"cell": {"a": 4.978, "c": 8.8}, "sites": [["Mg", "2b", 0, 0, 0], ["Pt", "2c", "1/3", "2/3", 0.25], ["As", "2d", "2/3", "1/3", 0.25], ["O", "12i", 0.0207, 0.3625, 0.635]], "relaxed_in": "r²SCAN", "starting_structure": "a calculated one from the Alexandria database"}, "values": {"filled_shells": {"Pt 5d": {"electrons_per_atom": 7.4, "centre_eV": -4.26, "lower_mark_eV": -7.2, "upper_mark_eV": -0.6}, "As 4s": {"electrons_per_atom": 0.7, "centre_eV": -9.74, "lower_mark_eV": -10.3, "upper_mark_eV": -5.1}, "As 4p": {"electrons_per_atom": 1.1, "centre_eV": -6.16, "lower_mark_eV": -7.5, "upper_mark_eV": -3.1}, "O 2p": {"electrons_per_atom": 4.9, "centre_eV": -3.55, "lower_mark_eV": -7.0, "upper_mark_eV": -1.0}}, "states_at_the_fermi_level_per_eV_per_atom": 0.36, "mean_states_per_eV_per_atom_in_ranges_from_the_fermi_level": {"−1.5 to 0 eV": 0.51, "−0.3 to 0 eV": 0.52, "0 to 0.3 eV": 0.29, "0 to 1.5 eV": 0.074}, "shares_at_the_fermi_level_percent": {"O 2p": 71, "Pt 5d": 27, "the rest": 2}, "states_at_the_fermi_level_per_eV_per_atom_of_its_element": {"Pt 5d": 0.87, "As 4s": 0.01, "As 4p": 0.016, "O 2p": 0.38}}, "ground_state": {"method": "r²SCAN", "program": "our DFT code", "energy_above_hull_meV_per_atom": 63, "magnetic_order": "ferromagnetic"}, "notes_on_the_results": {"notes": ["Within 1.5 eV of the Fermi level the density of states, per eV and atom and averaged over about 0.1 eV, is highest (0.70) at −1.45 eV. Within 1.5 eV of the Fermi level it is lowest (0.000) at the upper end of that range.", "The remaining notes are on the crystal's structure and ground state.", "The Pt ions lie on a symmetry axis and, by a rough count from the net moment, may have their d level partly filled. Uniform strains that split it led to no clearly lower state, but no run started from a Jahn–Teller distortion that alternates from ion to ion. So r²SCAN could have missed a gap that needs such a distortion, or an order of the orbitals or charges.", "Spin–orbit coupling takes the ground state's density of states at the Fermi level from 0.36 to 0.48 per eV per atom."]}, "run_times": {"this_property": ["Our DFT code, r²SCAN single point with density of states (18 atoms, 256 k-points, 1,800-point k-mesh for the density of states, spin-polarised): 75 s on 16 vCPUs (AMD EPYC)."]}}